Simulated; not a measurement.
{"formula": "SrZnGa3", "space_group": "I4mm", "property": "electric field gradients and quadrupole couplings", "method": {"name": "r²SCAN", "program": "dft", "known_error": "In our tests on 74 crystals, 83 quadrupole couplings of various elements lay typically 10% from the measured ones, and within 25% four times in five, though small ones can be far off."}, "notes": ["The gradients are for atoms at rest. Vzz is the tensor's principal value of largest size. A coupling is the size of eQVzz/h, for the isotope's tabulated quadrupole moment Q (Stone, IAEA, INDC(NDS)-0833, 2021). A site's number counts its element's sites in the structure's order."], "caution": "Some of these results are doubtful; see the notes after them.", "structure": {"cell": {"a": 4.304, "c": 11.014}, "sites": [["Sr", "2a", 0, 0, 0], ["Zn", "2a", 0, 0, 0.3853], ["Ga", "2a", 0, 0, 0.6142], ["Ga", "4b", 0, 0.5, 0.2534]], "relaxed_in": "r²SCAN", "starting_structure": "a guess, made by putting other elements into another crystal's structure, and relaxing or resizing it with learned potentials"}, "values": {"sites": {"Sr": {"Vzz_1e21_V_per_m2": 2.35, "asymmetry": 0.0, "isotope": "87Sr", "quadrupole_coupling_size_MHz": 17.3, "highest_NQR_line_MHz": 2.88}, "Zn": {"Vzz_1e21_V_per_m2": -2.38, "asymmetry": 0.0, "isotope": "67Zn", "quadrupole_coupling_size_MHz": 7.02, "highest_NQR_line_MHz": 2.1}, "Ga1": {"Vzz_1e21_V_per_m2": -3.19, "asymmetry": 0.0, "Vzz_axis": "along c (towards a neighbouring Zn)", "isotope": "69Ga", "quadrupole_coupling_size_MHz": 13.2, "highest_NQR_line_MHz": 6.6}, "Ga2": {"Vzz_1e21_V_per_m2": -6.62, "asymmetry": 0.06, "Vzz_axis": "along c", "isotope": "69Ga", "quadrupole_coupling_size_MHz": 27.4, "highest_NQR_line_MHz": 13.7}}}, "ground_state": {"method": "r²SCAN", "program": "dft", "energy_above_hull_meV_per_atom": 4, "magnetic_order": "none"}, "notes_on_the_results": {"notes": ["By Löwdin's projections, Ga1's p orbital along the axis of Vzz holds 0.90 electrons, and the two across it 0.74 each on average; Ga2's p orbital along the axis of Vzz holds 0.90 electrons, and the two across it 0.68 each on average. These counts move charge from anions to cations, so they compare only between sites with like neighbours, and to about 0.03 electron. In our tests such counts followed large changes of a gradient, but not always those of about 10%.", "At Sr and Zn, a coarser mesh of k-points may change the gradient by up to a quarter, or by 0.04 × 10²¹ V/m² where it is small."]}, "run_times": {"this_property": ["r²SCAN single point with electric field gradients, 2 runs (5 atoms): 28 s (1,944 k-points) and 47 s (4,000 k-points) on 4 vCPUs (AMD EPYC).", "r²SCAN single point (5 atoms, 864 k-points): 18 s on 4 vCPUs (AMD EPYC).", "Together these used 6.2 vCPU-minutes."]}}